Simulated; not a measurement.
{"material": "PdS₂ on PtTe₂", "family": "stacked monolayers of transition-metal dichalcogenides", "design": {"first": "PtTe2", "second": "PdS2"}, "what": "The band offsets of one monolayer on another. The barrier for an electron is the second sheet's conduction edge less the first's, and for a hole the first's valence edge less the second's. Where a sheet's two faces are of different elements, the one named last faces the other sheet. A polar sheet's free structure may be given either way up. No sheet's stability was tested. Structures are Cartesian, in Å.", "method": "The programs are VASP 6.6.1 (our patched build r9) and our DFT code, both without spin polarisation. Each free sheet is relaxed in r²SCAN+rVV10 in VASP, within its structure type, after a rough relaxation in PBEsol. Its band edges against the vacuum are from HSE06 in VASP, plus a shift by spin–orbit coupling. Its r²SCAN edges, which are given for comparison, are also VASP's, without the coupling. For PtTe₂, the spin–orbit shift is from r²SCAN in VASP. For PdS₂, the spin–orbit shift is from r²SCAN in VASP. A slightly strained common cell gives the spacing, the binding and the dipole that joining makes, which is added to the offsets. The stack is relaxed in r²SCAN+rVV10 in VASP, with no dipole correction, and then in our DFT code, with a dipole correction, to forces of 0.03 eV/Å. Its binding and dipole are from single points in r²SCAN+rVV10 in our DFT code, with a dipole correction and without spin–orbit coupling. The common cell stands for a twisted or incommensurate stack, on which the spacing and binding depend. The sheets' mixing of states and screening of each other are left out, as are excitons, and an alloy is one ordered cell. The check against measurements used only VASP, with spin–orbit shifts from r²SCAN, so the steps in our DFT code are untested against measurement.", "check_against_measurements": {"summary": "Five measured barriers for electrons, all between dichalcogenides of Mo, W or Pt, were missed by 0.07 eV on average, and the difference between two that share a sheet by 0.13 eV, against 0.29 for predicting no change. Three are differences of excitons' energies that neglect their binding, so are probably too small (Baranowski 2017, Catanzaro 2023, Zhao 2024), one is converted from a valence offset (Li 2021, with Goryca 2019's gaps), and the only one from tunnelling spectra was missed by 0.26 eV (Zhang 2025). No polar sheet, no sheet of Zr, Hf or Pd, and no gap or binding energy was checked.", "properties": {"barrier for electrons": {"bar": "missed, with only five measured junctions and four independent changes, where it asks for six of each (their error in a change was 0.13 eV, against 0.29 for predicting none)", "least_change_taken_as_resolved": "0.3 eV"}}, "failed": {"barrier for holes": "an error in a change of 1.12 eV, against a bar of 0.35 and 1.07 for predicting no change, mostly through three doubtful measurements among nine"}}, "caution": "Some of these results are doubtful; see the notes after them.", "first": {"name": "PtTe2", "formula": "PtTe2", "structure_type": "octahedra, like CdI₂", "edges_against_the_facing_vacuum_eV": {"r2SCAN": {"valence": -4.886, "conduction": -4.085}, "HSE06": {"valence": -4.987, "conduction": -3.945}, "HSE06_with_spin_orbit_shift": {"valence": -4.587, "conduction": -3.94}}, "edges_in_this_cell's_zone": ["Γ", "0.79 Å⁻¹ from Γ"], "gap_eV": 0.646, "least_direct_gap_eV": 1.376, "vacuum_rise_from_far_to_facing_side_eV": 0.0, "before_relaxing": {"symbols": ["Te", "Pt", "Te"], "cell": [[3.9182, 0.0, 0.0], [-1.9591, 3.393261, 0.0], [0.0, 0.0, 17.092035]], "positions": [[0.0, 2.262174, 7.0], [0.0, 0.0, 8.546017], [1.9591, 1.131087, 10.092035]]}, "relaxed": {"symbols": ["Te", "Pt", "Te"], "cell": [[3.96068, 0.0, 0.0], [-1.98034, 3.43005, 0.0], [0.0, 0.0, 16.809308]], "positions": [[-0.0, 2.2867, 7.0], [-0.0, 0.0, 8.404654], [1.98034, 1.14335, 9.809308]]}}, "second": {"name": "PdS2", "formula": "PdS2", "structure_type": "pentagons, like PdSe₂", "edges_against_the_facing_vacuum_eV": {"r2SCAN": {"valence": -5.717, "conduction": -4.298}, "HSE06": {"valence": -6.219, "conduction": -3.982}, "HSE06_with_spin_orbit_shift": {"valence": -6.212, "conduction": -3.998}}, "edges_in_this_cell's_zone": ["0.41 Å⁻¹ from Γ", "0.81 Å⁻¹ from Γ"], "gap_eV": 2.214, "least_direct_gap_eV": 2.674, "vacuum_rise_from_far_to_facing_side_eV": -0.0, "before_relaxing": {"symbols": ["Pd", "Pd", "S", "S", "S", "S"], "cell": [[5.4168, 0.0, 0.0], [0.0, 5.5388, 0.0], [0.0, 0.0, 15.3176]], "positions": [[0.0, 0.0, 7.6588], [2.7084, 2.7694, 7.6588], [2.112552, -0.636962, 7.0], [-2.112552, 0.636962, 8.3176], [0.595848, 2.132438, 7.0], [-0.595848, -2.132438, 8.3176]]}, "relaxed": {"symbols": ["Pd", "Pd", "S", "S", "S", "S"], "cell": [[5.40475, 0.0, 0.0], [0.0, 5.522563, 0.0], [0.0, 0.0, 15.2937]], "positions": [[0.0, 0.0, 7.64685], [2.702375, 2.761282, 7.64685], [2.150235, 4.914822, 7.0], [3.254515, 0.607741, 8.2937], [0.55214, 2.15354, 7.0], [4.85261, 3.369023, 8.2937]]}}, "alignment": "type II, with electrons in PdS₂ and holes in PtTe₂, 0.61 eV apart", "barriers_from_first_into_second_eV": {"electron": -0.041, "hole": 1.609}, "stack": {"principal_strains": [[0.0177, -0.0047], [0.0048, -0.0168]], "spacing_A": 3.224, "rigid_binding_meV_per_A2": 17.05, "rise_of_second_sheet_by_the_dipole_eV": 0.017, "before_relaxing": {"symbols": ["Te", "Pt", "Te", "Te", "Pt", "Te", "Te", "Pt", "Te", "Te", "Pt", "Te", "Te", "Pt", "Te", "Te", "Pt", "Te", "Te", "Pt", "Te", "Te", "Pt", "Te", "Te", "Pt", "Te", "Te", "Pt", "Te", "Te", "Pt", "Te", "Te", "Pt", "Te", "Te", "Pt", "Te", "Te", "Pt", "Te", "Te", "Pt", "Te", "Pd", "Pd", "S", "S", "S", "S", "Pd", "Pd", "S", "S", "S", "S", "Pd", "Pd", "S", "S", "S", "S", "Pd", "Pd", "S", "S", "S", "S", "Pd", "Pd", "S", "S", "S", "S", "Pd", "Pd", "S", "S", "S", "S", "Pd", "Pd", "S", "S", "S", "S"], "cell": [[12.010972, 0.0, 0.0], [2.356344, 17.184989, 0.0], [0.0, 0.0, 21.595008]], "positions": [[10.127315, 5.72833, 7.0], [12.152778, 6.873996, 8.404654], [10.174584, 8.019662, 9.809308], [8.054583, 2.291332, 7.0], [10.080046, 3.436998, 8.404654], [8.101852, 4.582664, 9.809308], [8.338196, 16.039323, 7.0], [8.007315, 0.0, 8.404654], [6.02912, 1.145666, 9.809308], [10.269121, 12.602325, 7.0], [12.294585, 13.747991, 8.404654], [10.31639, 14.893657, 9.809308], [8.19639, 9.165327, 7.0], [10.221853, 10.310993, 8.404654], [8.243658, 11.456659, 9.809308], [6.123658, 5.72833, 7.0], [8.149121, 6.873996, 8.404654], [6.170927, 8.019662, 9.809308], [4.050926, 2.291332, 7.0], [6.076389, 3.436998, 8.404654], [4.098195, 4.582664, 9.809308], [4.334539, 16.039323, 7.0], [4.003657, 0.0, 8.404654], [2.025463, 1.145666, 9.809308], [6.265464, 12.602325, 7.0], [8.290927, 13.747991, 8.404654], [6.312733, 14.893657, 9.809308], [4.192732, 9.165327, 7.0], [6.218195, 10.310993, 8.404654], [4.240001, 11.456659, 9.809308], [2.120001, 5.72833, 7.0], [4.145464, 6.873996, 8.404654], [2.167269, 8.019662, 9.809308], [12.058241, 2.291332, 7.0], [2.072732, 3.436998, 8.404654], [12.10551, 4.582664, 9.809308], [12.341853, 16.039323, 7.0], [0.0, 0.0, 8.404654], [10.032778, 1.145666, 9.809308], [2.261807, 12.602325, 7.0], [4.28727, 13.747991, 8.404654], [2.309076, 14.893657, 9.809308], [12.200047, 9.165327, 7.0], [2.214538, 10.310993, 8.404654], [12.247316, 11.456659, 9.809308], [12.288222, 12.444992, 13.948158], [8.688205, 11.217492, 13.948158], [8.248048, 9.052026, 14.595008], [9.128363, 13.38296, 13.301308], [10.86511, 10.781123, 14.595008], [6.511301, 11.653863, 13.301308], [9.899128, 7.534995, 13.948158], [6.299111, 6.307496, 13.948158], [5.858954, 4.142029, 14.595008], [6.739268, 8.472963, 13.301308], [8.476016, 5.871126, 14.595008], [4.122206, 6.743866, 13.301308], [7.510033, 2.624998, 13.948158], [3.910016, 1.397499, 13.948158], [5.826203, 16.417021, 14.595008], [4.350174, 3.562966, 13.301308], [6.086921, 0.961129, 14.595008], [1.733112, 1.83387, 13.301308], [7.477283, 14.899991, 13.948158], [3.877266, 13.672491, 13.948158], [3.437109, 11.507024, 14.595008], [4.317424, 15.837958, 13.301308], [6.054171, 13.236121, 14.595008], [13.711334, 14.108862, 13.301308], [5.088189, 9.989994, 13.948158], [1.488172, 8.762494, 13.948158], [13.058987, 6.597028, 14.595008], [1.92833, 10.927961, 13.301308], [3.665077, 8.326124, 14.595008], [11.322239, 9.198865, 13.301308], [2.699094, 5.079997, 13.948158], [11.11005, 3.852497, 13.948158], [10.669892, 1.687031, 14.595008], [11.550207, 6.017965, 13.301308], [1.275983, 3.416127, 14.595008], [8.933145, 4.288868, 13.301308], [0.31, 0.17, 13.948158], [11.0773, 16.127489, 13.948158], [10.637142, 13.962023, 14.595008], [9.161113, 1.107968, 13.301308], [13.254205, 15.691119, 14.595008], [8.900395, 16.56386, 13.301308]]}, "relaxed": {"symbols": ["Te", "Pt", "Te", "Te", "Pt", "Te", "Te", "Pt", "Te", "Te", "Pt", "Te", "Te", "Pt", "Te", "Te", "Pt", "Te", "Te", "Pt", "Te", "Te", "Pt", "Te", "Te", "Pt", "Te", "Te", "Pt", "Te", "Te", "Pt", "Te", "Te", "Pt", "Te", "Te", "Pt", "Te", "Te", "Pt", "Te", "Te", "Pt", "Te", "Pd", "Pd", "S", "S", "S", "S", "Pd", "Pd", "S", "S", "S", "S", "Pd", "Pd", "S", "S", "S", "S", "Pd", "Pd", "S", "S", "S", "S", "Pd", "Pd", "S", "S", "S", "S", "Pd", "Pd", "S", "S", "S", "S", "Pd", "Pd", "S", "S", "S", "S"], "cell": [[12.010972, 0.0, 0.0], [2.356344, 17.184989, 0.0], [0.0, 0.0, 21.530496]], "positions": [[10.189173, 5.791257, 7.058713], [12.193231, 6.899985, 8.487881], [10.177113, 8.005132, 9.878714], [8.127333, 2.311484, 7.051672], [10.136305, 3.47658, 8.427319], [8.1109, 4.608646, 9.798852], [8.451994, 16.044839, 7.141734], [8.084662, 0.045474, 8.509197], [6.082374, 1.234746, 9.86601], [10.354329, 12.640973, 7.16871], [12.362053, 13.793017, 8.548496], [10.392128, 14.959886, 9.951113], [8.25008, 9.240175, 7.108856], [10.273692, 10.333706, 8.526619], [8.299478, 11.448409, 9.936184], [6.166698, 5.789941, 7.009693], [8.178391, 6.908418, 8.437004], [6.158268, 8.006131, 9.827813], [4.120846, 2.288965, 7.031693], [6.121312, 3.477157, 8.399704], [4.126416, 4.629144, 9.773927], [4.462111, 16.037005, 7.087271], [6.448867, 17.207284, 8.487617], [2.083076, 1.167012, 9.797606], [6.365824, 12.654327, 7.177964], [8.375176, 13.778742, 8.578548], [6.389218, 14.936455, 9.953107], [4.238367, 9.269722, 7.112091], [6.263821, 10.3523, 8.537287], [4.2727, 11.485297, 9.960981], [2.143373, 5.776659, 7.038169], [4.166632, 6.919775, 8.411818], [2.197715, 8.023505, 9.894877], [12.121563, 2.343125, 7.012957], [2.125583, 3.462564, 8.40996], [12.155374, 4.577466, 9.83506], [12.400746, 16.055459, 7.097853], [2.43736, 17.223792, 8.403703], [10.138969, 1.195329, 9.822799], [2.346703, 12.649364, 7.169709], [4.367485, 13.788872, 8.553907], [2.376085, 14.990742, 9.866298], [12.275233, 9.215878, 7.132429], [2.258561, 10.355721, 8.555387], [12.263302, 11.485325, 9.943375], [12.206675, 12.395083, 13.769779], [8.641405, 11.169295, 13.780199], [8.176879, 9.035944, 14.550115], [9.103979, 13.316686, 13.046774], [10.809348, 10.729894, 14.502956], [6.491103, 11.599065, 13.009735], [9.823116, 7.502816, 13.892658], [6.247841, 6.260787, 13.784899], [5.769897, 4.102508, 14.491286], [6.754157, 8.427659, 13.136205], [8.38933, 5.847097, 14.602411], [4.089769, 6.694958, 13.014998], [7.425405, 2.581566, 13.876809], [3.828001, 1.350662, 13.660666], [5.741092, 16.342751, 14.206902], [4.304176, 3.526805, 13.119796], [5.976745, 0.871736, 14.389082], [1.632044, 1.873447, 13.070308], [7.414593, 14.855739, 13.554981], [3.799693, 13.630555, 13.57586], [3.410142, 11.469306, 14.309022], [4.199419, 15.815132, 12.89323], [5.978385, 13.211415, 14.244304], [13.589333, 14.065618, 13.071857], [5.046554, 9.944041, 13.648975], [1.434784, 8.722937, 13.691056], [1.03179, 6.577265, 14.431858], [1.844577, 10.898166, 13.050367], [3.624527, 8.27555, 14.319168], [11.22587, 9.173706, 13.158807], [2.646387, 5.04695, 13.736886], [11.060848, 3.812346, 13.90735], [10.645008, 1.621204, 14.516886], [11.452292, 5.983001, 13.223838], [1.25403, 3.375832, 14.503209], [8.87837, 4.264103, 13.316799], [0.235003, 0.140237, 13.681438], [11.025821, 16.083629, 13.760388], [10.561648, 13.919388, 14.414556], [9.084831, 1.102857, 13.228522], [13.211199, 15.636671, 14.405522], [8.874143, 16.546835, 13.022001]]}}, "notes_on_the_results": {"warnings": ["One barrier is too near zero for this method to settle the type of alignment.", "In this cell PdS₂ ripples by 0.4 Å from crest to trough, in r²SCAN+rVV10. The spacing is between the faces' mean heights, and the binding is against the sheets held in that shape."]}, "run_times": ["relaxation in r²SCAN+rVV10, in our DFT code (87 atoms): 162 s on 16 vCPUs (AMD EPYC).", "single point in r²SCAN+rVV10, in our DFT code, 3 runs (42 to 87 atoms): 46 to 95 s each on 16 vCPUs (AMD EPYC, Intel Xeon)."]}